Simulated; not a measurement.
{"formula": "Ba2Rh5Sn4", "space_group": "Fmmm", "property": "relaxed structure and formation energy", "method": {"name": "r²SCAN", "program": "dft", "known_error": "On alloys and other crystals with few anions or none in our tests, it missed measured formation enthalpies by 0.05 eV per atom and volumes by 1.5% on average. Its competing phases and elements may have used any of our builds. Put on one zero, their energies agreed within 0.13 meV per atom in nine of ten, but about one magnetic run in fifty ended in another state."}, "notes": ["A learned potential took the relaxation's first steps, and DFT finished it. No distortion of lower symmetry was looked for, except any that an order of spins or orbitals brings, so the crystal may be unstable against one.", "The values with spin–orbit coupling rest on a further run, with no atom moved. All the others leave it out.", "The hull is built from a list of measured and predicted phases of these elements, in the same method. Most of those were relaxed by a learned potential and then loosely by DFT, which in a few left the potential's cell as it was.", "In our tests the cohesive energies of 22 transition metals missed by 0.4 eV per atom on average, and a compound carries its elements' errors in proportion.", "The states at the Fermi level are averaged over about 0.1 eV.", "A label such as Rh1 counts that element's sites, in the structure's order.", "The formation energy is relative to bcc Ba, fcc Rh and grey Sn.", "Our list of phases has no other structure of this formula, so none was compared.", "r²SCAN puts grey tin, the reference for Sn, about 0.1 eV per atom too far below white tin, the metal (against the real difference in Mehl et al., arXiv:2010.07168). So a metal's formation energy can be about 0.1 eV too high for each Sn atom, as our fit to measured intermetallics also finds, with a wide scatter. That changes its energy above the hull only where elemental Sn is a competing phase."], "values": {"formation_energy_eV_per_atom": -0.6, "energy_above_hull_meV_per_atom": 22, "cohesive_energy_eV_per_atom": 4.63, "band_gap_eV": 0.0, "states_at_fermi_level_per_eV_per_atom": 0.51, "unenhanced_sommerfeld_coefficient_mJ_per_K2_per_mol_of_atoms": 1.2, "density_g_per_cm3": 8.3, "volume_Å3_per_atom": 22.99, "magnetic_order": "none", "formation_energy_with_spin_orbit_eV_per_atom": -0.598, "band_gap_with_spin_orbit_eV": 0.0, "states_at_fermi_level_with_spin_orbit_per_eV_per_atom": 0.51, "dimensions_of_bonding": 3, "is_polar": false, "nearest_neighbours_Å": {"Rh–Sn": 2.6, "Ba–Sn": 3.53}, "neighbours": {"Ba": "8 Sn (4 at 3.53, 2 at 3.60 and 2 at 4.18 Å), 10 Rh (4 at 3.62, 2 at 3.63 and 4 at 3.65 Å) and 1 Ba at 3.91 Å", "Rh1": "4 Sn at 2.64 Å, 4 Rh at 3.08 Å and 4 Ba at 3.63 Å", "Rh2": "4 Sn at 2.66 Å, 4 Rh (2 at 3.06 and 2 at 3.08 Å) and 4 Ba at 3.65 Å", "Rh3": "4 Sn at 2.60 Å, 2 Rh at 3.06 Å and 4 Ba at 3.62 Å", "Sn": "5 Rh (2 at 2.60, 1 at 2.64 and 2 at 2.66 Å), 4 Sn (1 at 3.50, 2 at 3.58 and 1 at 3.94 Å) and 4 Ba (2 at 3.53, 1 at 3.60 and 1 at 4.18 Å)"}, "lowest_mixture_of_other_formulas": [{"formula": "BaRh3Sn2", "space_group": "P6/mmm", "share_of_atoms": 0.545, "formation_energy_eV_per_atom": -0.59, "structure_is_from": "Alexandria"}, {"formula": "BaRh2Sn2", "space_group": "I4/mmm", "share_of_atoms": 0.455, "formation_energy_eV_per_atom": -0.663, "structure_is_by_analogy": true}], "energy_above_that_mixture_meV_per_atom": 22}, "structure": {"cell": {"a": 6.123, "b": 10.71, "c": 15.429}, "sites": [["Ba", "8i", 0, 0, 0.3734], ["Rh", "4a", 0, 0, 0], ["Rh", "8e", 0.25, 0.25, 0], ["Rh", "8f", 0.25, 0.25, 0.25], ["Sn", "16m", 0, 0.1636, 0.1276]], "relaxed_in": "r²SCAN", "before_relaxation": {"source": "a calculated one from the Alexandria database", "space_group": "Fmmm", "cell": {"a": 6.172, "b": 10.763, "c": 15.564}, "sites": [["Ba", "8i", 0, 0, 0.3735], ["Rh", "4a", 0, 0, 0], ["Rh", "8e", 0.25, 0.25, 0], ["Rh", "8f", 0.25, 0.25, 0.25], ["Sn", "16m", 0, 0.1621, 0.1282]]}}, "notes_on_the_results": {"notes": ["The relaxed crystal is itself among the listed phases, one from Alexandria.", "No lower state came from starting with parallel or opposed spins."]}, "run_times": {"relaxation_and_ground_state": ["The learned potential PET-MAD, first guess at the structure, which DFT may not use (11 atoms): 12 s on 4 vCPUs (Intel Xeon).", "r²SCAN single point, 10 runs: from 11 s (11 atoms, 192 k-points, light settings) to 1.9 min (22 atoms, 72 k-points, spin-polarised, light settings) on 4 vCPUs, summing to 5.7 min.", "r²SCAN single point, 2 runs (22 atoms, spin-polarised, light settings): 40 s (72 k-points) and 90 s (96 k-points) on 16 vCPUs (Intel Xeon).", "r²SCAN relaxation (11 atoms, 160 k-points, 6 steps): 36 s on 4 vCPUs (Intel Xeon 6975P-C).", "r²SCAN single point with band energies (11 atoms, 240 k-points, bands at 160 k-points): 92 s on 4 vCPUs (Intel Xeon Platinum 8488C).", "r²SCAN single point with density of states (11 atoms, 81 k-points, 648-point k-mesh for the density of states): 20 s on 4 vCPUs (Intel Xeon 6975P-C).", "r²SCAN+SOC single point with density of states (11 atoms, 81 k-points, 648-point k-mesh for the density of states): 4 s on one H100 GPU.", "Together these used 68 vCPU-minutes and 4 s of an H100."]}}